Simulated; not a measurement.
{"formula": "La2Rh4PdSb3", "space_group": "P-4m2", "property": "optical response and colour of a metal", "method": {"name": "r²SCAN", "program": "dft", "known_error": "In our tests on 21 metals, its reflectance near 633 nm missed the measured one by 4 percentage points in the median, but by 19 to 28 in copper, TiN and AuAl₂, and in an earlier test by 38 in VN."}, "notes": ["The spectrum is that of independent particles, without local fields or spin–orbit coupling. The free electrons' damping isn't calculated, but taken as 0.1 eV. The transitions between bands are smeared by 0.1 eV, and their lifetimes, which would smooth peaks and dips, are left out.", "A reflectance is a flat surface's at normal incidence, and the colour is that of its mirror reflection in daylight. They and ε are means over polarisations. The film is free-standing and has that mean ε, and the sunlight is AM1.5G. The sphere is far smaller than the wavelength, and a value for a range is a mean over photon energy.", "r²SCAN misplaces the f levels of La, so the transitions from or to them are unreliable.", "The lowest plasmon is taken as the first energy at which ε₁ rises through zero with an ε₂ under 2, or under 5 if that zero is sharp. The strongest peak of energy loss can lie far higher. Over 8 eV ε₁ often grazes zero, so the plasmon can be many eV wide, and another zero could have counted. Its energy hasn't been tested against measurement."], "values": {"unscreened_plasma_energy_of_free_electrons_eV": 2.84, "least_unscreened_plasma_energy_over_polarisations_eV": 1.93, "polarisation_of_plasmon_and_onset": "across c", "lowest_plasmon_eV": 13.9, "interband_onset_eV": null, "reflectance_percent": {"450 nm": 43, "550 nm": 46, "633 nm": 50, "650 nm": 50}, "permittivity_at_633_nm": {"ε1": 0.22, "ε2": 16}, "interband_ε2": {"0.5 eV": 52, "0.75 eV": 38, "1 eV": 32, "1.25 eV": 24, "1.5 eV": 22, "2 eV": 15, "3 eV": 12, "5 eV": 8.0}, "colour_CIELAB": {"L*": 74, "a*": 1, "b*": 2, "C*": 3}, "sunlight_absorbed_by_an_opaque_piece_percent": 47, "daylight_through_a_10_nm_film_percent": 30, "width_of_hyperbolic_range_eV": 0.0, "absorption_of_a_small_sphere_in_water_um2_per_um3": {"400 to 700 nm": 17, "700 to 1350 nm": 6.1}, "mean_interband_ε2_from_800_to_2500_nm": 32}, "structure": {"cell": {"a": 4.325, "c": 11.203}, "sites": [["La", "2g", 0, 0.5, 0.2674], ["Rh", "1a", 0, 0, 0], ["Rh", "1b", 0.5, 0.5, 0], ["Rh", "2g", 0, 0.5, 0.642], ["Pd", "1c", 0.5, 0.5, 0.5], ["Sb", "1d", 0, 0, 0.5], ["Sb", "2g", 0, 0.5, 0.8687]], "relaxed_in": "r²SCAN", "starting_structure": "a calculated one from the Alexandria database"}, "ground_state": {"method": "r²SCAN", "program": "dft", "energy_above_hull_meV_per_atom": 19, "magnetic_order": "none"}, "notes_on_the_results": {"notes": ["The free electrons' plasma energy is 2.84 eV (3.2 across c and 1.9 along c). The plasmon is given for light polarised across c, where the crystal conducts best. That polarisation's ε₁ first rises through zero at 1.21 eV, but with an ε₂ of 20 that is too damped to count as a plasmon. The lowest zero that is sharp, or has little loss, is the plasmon at 13.90 eV.", "For light polarised across c, the ε₂ of the transitions between bands is already over 1 at 0.3 eV, the lowest energy that is looked at, so no onset is given. A clear window, in which it stays under 1 just above the plasmon, is looked for only where the plasmon lies under 5 eV.", "At 633 nm, by axis, ε is −0.73 + 16i across c and 2.1 + 15i along c. Depending on the polarisation, it reflects 51% across c and 47% along c, a contrast of 5 points by the unrounded values.", "The absorption of a small sphere of it in water has no strong, clear peak between 0.5 and 5 eV, but rises to 53 μm² per μm³ by 5 eV. The sphere's plasmon needs ε₁ near −3.5 and a small ε₂.", "From 2.43 eV to 3.24 eV, ε₁ is negative for one polarisation and positive for another, and that is the widest of several such stretches. But to count as hyperbolic it has to be larger in size than ε₂ in both, and no such range is 0.05 eV wide. Within that stretch it comes nearest at 2.62 eV, where ε is 1.5 + 12i across c and −1.8 + 13i along c."]}, "run_times": {"this_property": ["r²SCAN single point with independent-particle optics (10 atoms, 294 k-points, 147-point k-mesh for the optics, 188 bands, k·p interpolation between the k-points): 2.1 min on 4 vCPUs (AMD EPYC)."]}}